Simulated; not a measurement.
{"formula": "Ti2Pd4Cu3", "space_group": "C2/m", "property": "optical response and colour of a metal", "method": {"name": "r²SCAN", "program": "dft", "known_error": "In our tests on 21 metals, its reflectance near 633 nm missed the measured one by 4 percentage points in the median, but by 19 to 28 in copper, TiN and AuAl₂, and in an earlier test by 38 in VN."}, "notes": ["The spectrum is that of independent particles, without local fields or spin–orbit coupling. The free electrons' damping isn't calculated, but taken as 0.1 eV. The transitions between bands are smeared by 0.1 eV, and their lifetimes, which would smooth peaks and dips, are left out.", "A reflectance is a flat surface's at normal incidence, and the colour is that of its mirror reflection in daylight. They and ε are means over polarisations. The film is free-standing and has that mean ε, and the sunlight is AM1.5G. The sphere is far smaller than the wavelength, and a value for a range is a mean over photon energy. The dip is the lowest clear local minimum from 390 to 750 nm, and its place is only rough.", "r²SCAN puts the filled d bands of Cu too high, so any transitions from them begin too low, in a true metal by some tenths of an eV.", "The lowest plasmon is taken as the first energy at which ε₁ rises through zero with an ε₂ under 2, or under 5 if that zero is sharp. The strongest peak of energy loss can lie far higher. Over 8 eV ε₁ often grazes zero, so the plasmon can be many eV wide, and another zero could have counted. Its energy hasn't been tested against measurement."], "values": {"unscreened_plasma_energy_of_free_electrons_eV": 3.36, "least_unscreened_plasma_energy_over_polarisations_eV": 2.82, "polarisation_of_plasmon_and_onset": "in the direction in which the crystal conducts best", "lowest_plasmon_eV": 9.61, "interband_onset_eV": null, "reflectance_percent": {"450 nm": 56, "550 nm": 54, "633 nm": 55, "650 nm": 56}, "permittivity_at_633_nm": {"ε1": 4.0, "ε2": 26}, "dip_in_reflectance": {"wavelength_nm": 570, "reflectance_percent": 53}, "interband_ε2": {"0.5 eV": 49, "0.75 eV": 30, "1 eV": 28, "1.25 eV": 34, "1.5 eV": 32, "2 eV": 25, "3 eV": 23, "5 eV": 6.4}, "colour_CIELAB": {"L*": 79, "a*": 1, "b*": -1, "C*": 2}, "sunlight_absorbed_by_an_opaque_piece_percent": 42, "daylight_through_a_10_nm_film_percent": 18, "width_of_hyperbolic_range_eV": 0.0, "absorption_of_a_small_sphere_in_water_um2_per_um3": {"400 to 700 nm": 10, "700 to 1350 nm": 3.9}, "mean_interband_ε2_from_800_to_2500_nm": 32}, "structure": {"cell": {"a": 8.389, "b": 3.831, "c": 8.06, "beta": 106}, "sites": [["Ti", "4i", 0.3278, 0, 0.773], ["Pd", "4i", 0.0116, 0, 0.3341], ["Pd", "4i", 0.336, 0, 0.1112], ["Cu", "2a", 0, 0, 0], ["Cu", "4i", 0.3373, 0, 0.4495]], "relaxed_in": "r²SCAN", "starting_structure": "a calculated one from the Alexandria database"}, "ground_state": {"method": "r²SCAN", "program": "dft", "energy_above_hull_meV_per_atom": 36, "magnetic_order": "none"}, "notes_on_the_results": {"notes": ["The free electrons' plasma energy is 3.36 eV (3.7 along b, 3.5 at 7° from c and 2.8 nearly perpendicular to the bc plane). The plasmon is given for light polarised in the direction in which the crystal conducts best. That polarisation's ε₁ first rises through zero at 0.79 eV, but with an ε₂ of 22 that is too damped to count as a plasmon. The lowest zero that is sharp, or has little loss, is the plasmon at 9.61 eV.", "Up to 8 eV, the mean ε₂ of the transitions between bands has a local peak of 34 at 1.3 eV. For light polarised in the direction in which the crystal conducts best, the ε₂ of the transitions between bands is already over 1 at 0.3 eV, the lowest energy that is looked at, so no onset is given. A clear window, in which it stays under 1 just above the plasmon, is looked for only where the plasmon lies under 5 eV.", "At 633 nm, depending on the polarisation, the reflectance runs from 52 to 58%, a contrast of 6 points.", "The absorption of a small sphere of it in water has no strong, clear peak between 0.5 and 5 eV, but rises to 83 μm² per μm³ by 5 eV. The sphere's plasmon needs ε₁ near −3.5 and a small ε₂.", "From 2.28 eV to 3.32 eV, ε₁ is negative for one polarisation and positive for another, and that is the widest of several such stretches. But to count as hyperbolic it has to be larger in size than ε₂ in both, and no such range is 0.05 eV wide. Within that stretch it comes nearest at 2.91 eV, where ε is −3.9 + 23i at 29° from c and 4.5 + 26i at 13° from a."]}, "run_times": {"this_property": ["r²SCAN single point with independent-particle optics (9 atoms, 576 k-points, 144-point k-mesh for the optics, 148 bands, k·p interpolation between the k-points): 45 s on 16 vCPUs (AMD EPYC)."]}}